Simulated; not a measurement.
{"formula": "Ba4Bi3CuO12", "space_group": "I4/mmm", "property": "relaxed structure and formation energy", "method": {"name": "r²SCAN+U (U = 3 eV on Cu)", "program": "dft", "known_error": "On oxides, oxysalts and halides of mono- and divalent Cu in our tests, each left out of the fit of its elements' energies, it missed measured formation enthalpies by 0.02 eV per atom on average. Its competing phases and elements may have used any of our builds. Put on one zero, their energies agreed within 0.13 meV per atom in nine of ten, but about one magnetic run in fifty ended in another state."}, "notes": ["A learned potential took the relaxation's first steps, and DFT finished it. No distortion of lower symmetry was looked for, except any that an order of spins or orbitals brings, so the crystal may be unstable against one.", "The values with spin–orbit coupling rest on a further run, with no atom moved and the spins started along c. All the others leave it out. In our tests on four compounds of Pb, formation energies lay 0.12 eV per atom below measured enthalpies on average without the coupling, and 0.03 below with it.", "The hull is built from a list of measured and predicted phases of these elements, in the same method. Most of those were relaxed by a learned potential and then loosely by DFT, which in a few left the potential's cell as it was.", "The energies of the metals with a U, and of O₂, F₂ and Cl₂, each have a shift that is fitted to measured formation enthalpies.", "The states at the Fermi level are averaged over about 0.1 eV.", "A label such as Bi1 counts that element's sites, in the structure's order.", "The formation energy is relative to bcc Ba, rhombohedral Bi, Cu's fitted energy and O₂'s fitted energy.", "Our list of phases has no other structure of this formula, so none was compared.", "r²SCAN+U can choose the wrong magnetic order, or give one to a crystal that really has none.", "With a U, an order of the d orbitals can distort a crystal far more than it really does."], "caution": "Some of these results are doubtful; see the notes after them.", "structure": {"cell": {"a": 8.529, "c": 8.421}, "sites": [["Ba", "8f", 0.25, 0.25, 0.25], ["Bi", "2a", 0, 0, 0], ["Bi", "4c", 0, 0.5, 0], ["Cu", "2b", 0, 0, 0.5], ["O", "4d", 0, 0.5, 0.25], ["O", "4e", 0, 0, 0.2536], ["O", "8i", 0.2504, 0, 0], ["O", "8j", 0.243, 0.5, 0]], "relaxed_in": "r²SCAN+U (U = 3 eV on Cu)", "before_relaxation": {"source": "a calculated one from the Alexandria database", "space_group": "Im-3m", "cell": {"a": 8.609}, "sites": [["Ba", "8c", 0.25, 0.25, 0.25], ["Bi", "6b", 0, 0.5, 0.5], ["Cu", "2a", 0, 0, 0], ["O", "12d", 0.25, 0, 0.5], ["O", "12e", 0.2496, 0, 0]]}}, "values": {"formation_energy_eV_per_atom": -1.967, "energy_above_hull_meV_per_atom": 9, "band_gap_eV": 0.0, "states_at_fermi_level_per_eV_per_atom": 0.06, "unenhanced_sommerfeld_coefficient_mJ_per_K2_per_mol_of_atoms": 0.14, "density_g_per_cm3": 7.76, "volume_Å3_per_atom": 15.31, "magnetic_order": "ferromagnetic", "kind_of_order_is_decided_in_this_method": false, "net_moment_μB_per_formula_unit": 0.43, "formation_energy_with_spin_orbit_eV_per_atom": -1.897, "band_gap_with_spin_orbit_eV": 0.0, "states_at_fermi_level_with_spin_orbit_per_eV_per_atom": 0.06, "dimensions_of_bonding": 3, "is_polar": false, "nearest_neighbours_Å": {"Bi–O": 2.07, "Cu–O": 2.07, "Ba–O": 3.0}, "neighbours": {"Ba": "12 O (8 at 3.00 and 4 at 3.02 Å) [BaO₁₂ cuboctahedron]", "Bi1": "6 O at 2.14 Å [BiO₆ octahedron]", "Bi2": "6 O (2 at 2.07, 2 at 2.11 and 2 at 2.13 Å) [BiO₆ octahedron]", "Cu": "6 O (2 at 2.07 and 4 at 2.19 Å) [CuO₆ octahedron]", "O1 and O3": "2 Bi at 2.11 to 2.14 Å (180° apart) and 4 Ba at 3.00 to 3.02 Å", "O2 and O4": "1 Cu at 2.07 to 2.19 Å, 1 Bi at 2.07 to 2.14 Å (Cu–O–Bi 180°) and 4 Ba at 3.00 to 3.02 Å"}, "shortest_distances_of_other_pairs_Å": {"Ba–Bi": 3.68, "Ba–Cu": 3.68}, "lowest_mixture_of_other_formulas": [{"formula": "BaBiO3", "space_group": "C2/m", "share_of_atoms": 0.5, "formation_energy_eV_per_atom": -2.083, "structure_is_from": "the Materials Project"}, {"formula": "Ba4Bi2O9", "space_group": "P-1", "share_of_atoms": 0.188, "formation_energy_eV_per_atom": -2.241, "structure_is_by_analogy": true}, {"formula": "BaCu2O4", "space_group": "Cmmm", "share_of_atoms": 0.175, "formation_energy_eV_per_atom": -1.426, "structure_is_from": "our own calculations"}, {"formula": "Ba2Bi2O7", "space_group": "Imma", "share_of_atoms": 0.138, "formation_energy_eV_per_atom": -1.925, "structure_is_by_analogy": true}], "energy_above_that_mixture_meV_per_atom": 9}, "notes_on_the_results": {"notes": ["Opposed spins lay about as low or lower in the rougher runs, and that order may not have been relaxed in the structure by which parallel spins then gained, so the kind of order isn't decided.", "The crystal's relaxation began in space group Im-3m with 20 atoms in the primitive cell, and didn't keep that symmetry.", "Through its 12 O, Ba shares faces with 6 Ba, 6 Bi and 2 Cu, and corners with 12 Ba. Through its 6 O, each Bi shares faces with 8 Ba, and corners with 4 Bi (Bi–O–Bi 180°) and 2 Cu. Through its 6 O, Cu shares faces with 8 Ba, and corners with 6 Bi.", "Occupations of the d shells' natural orbitals, out of 1 for each spin, with U = 3 eV on Cu: Cu, majority 1.00 × 3, 0.97 × 2 and minority 1.00 × 3, 0.95, 0.50.", "The electrons with a U may settle in several states, and this is the lowest that a search found in this cell. The orbitals with a U have less symmetry than the starting structure, and the atoms were free to follow.", "The crystal comes out as a metal with its U, which suits insulators: a U favours moments, and an order of charges or orbitals that would open a gap can be missed."]}, "run_times": {"relaxation_and_ground_state": ["The learned potential PET-MAD, first guess at the structure, which DFT may not use (20 atoms): 14 s on 4 vCPUs (AMD EPYC).", "r²SCAN+U single point, 6 runs (20 atoms): from 10 s (4×4×4 k-mesh, light settings) to 92 s (3×3×3 k-mesh, spin-polarised) on 4 vCPUs (Intel Xeon), summing to 3.5 min.", "r²SCAN+U single point, 12 runs (spin-polarised): from 8 s (40 atoms, 16 k-points, light settings) to 1.7 min (80 atoms, 96 k-points) on 16 vCPUs, summing to 7.4 min.", "r²SCAN+U relaxation, 7 runs (spin-polarised): from 8 s (20 atoms, 5×5×5 k-mesh, 5 steps) to 1.8 min (20 atoms, 384 k-points, 2 steps) on 16 vCPUs, summing to 5.4 min.", "r²SCAN+U single point (20 atoms, 4×4×4 k-mesh, spin-polarised, light settings): 28 s on 4 vCPUs (Intel Xeon).", "r²SCAN+U single point, 2 runs (spin-polarised): 23 s (40 atoms, 32 k-points, light settings) and 27 s (20 atoms, 7×7×7 k-mesh) on 16 vCPUs (Intel Xeon).", "r²SCAN+U search for the lowest filling of the orbitals, 2 runs (spin-polarised, light settings): 32 s (20 atoms, 2×2×2 k-mesh) and 11 min (40 atoms, 4 k-points) on 4 vCPUs (Intel Xeon).", "r²SCAN+U single point with band energies (20 atoms, 288 k-points, bands at 149 k-points, spin-polarised): 84 s on 16 vCPUs (Intel Xeon).", "r²SCAN+U single point with density of states (20 atoms, 4×4×4 k-mesh, 8×8×8 k-mesh for the density of states, spin-polarised): 66 s on 16 vCPUs (Intel Xeon).", "r²SCAN+U+SOC single point with density of states (20 atoms, 4×4×4 k-mesh, 8×8×8 k-mesh for the density of states): 60 s on 16 vCPUs (AMD EPYC).", "Together these used 5.6 vCPU-hours."]}}